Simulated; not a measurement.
{"fragment": "CH3N(CH2)CH2", "formula": "C3H7N", "face": "Mo(110)", "about": "Part of a network of reactions for the thermal atomic layer deposition of Mo on itself. The slab was cut from the crystal at rev-vdW-DF2's lattice (a = 3.149 Å), and is 6.7 Å thick, with its lowest 50% of atoms held. In rev-vdW-DF2's tests of this slab with Cl, CO and an adatom, a finer k-mesh than the energies' moved an energy of adsorption by up to 0.03 eV (1.5%), a wider cell (where the site was the same) by 0.02 eV (0.8%), and more held layers by 0.02 eV (0.9%), where the percentages are of those energies' mean size. ", "method": "Plane-wave PAW DFT. rev-vdW-DF2 made the structures and vibrations, from starts that learned potentials proposed, and r²SCAN+rVV10, optB88-vdW and RPBE are single points on those structures. optB88-vdW is close kin to rev-vdW-DF2, so their agreement shows little, and RPBE has no dispersion, so it binds large fragments too weakly. A star marks what is adsorbed. Each fragment is alone in its cell on a clean face, where a film that grows is crowded and rough. Energies are electronic, with no zero-point energy unless they say so. The slab is Mo64, with its lowest 32 atoms held, in a cell of 1.12 nm² by 25 Å, with a dipole correction. Its k-mesh is 2×2 shifted for structures and 3×3 for energies, which are extrapolated from a Gaussian smearing of 0.2 eV. Each energy had a search for lower electronic states. rev-vdW-DF2's also tested for a magnet, and the other methods have spin only where it found one. Free molecules and solids were relaxed in rev-vdW-DF2 too, in cells and meshes of their own, and each method has one cutoff for them and the slab. Atoms count as bonded within 1.22 times the sum of their covalent radii plus 0.1 Å, and hollows of different stacking aren't told apart. Wavenumbers are with the slab held still, so by the reduced mass the stretch of a bond to one of its atoms is too low, by up to about half where that atom is much the lighter.", "search": "The learned potential PET-MAD relaxed 112 starts, which were made by docking it at random sites. It then tried 64 changes to the lowest. Another learned potential relaxed 144 more starts. DFT relaxed 3 of the proposed structures.", "known_errors": ["Against 9 binding energies of H, O and small molecules on Ru, Rh and Ir, derived from measurements, the mean absolute error was 0.33 eV (29% of the mean size) in rev-vdW-DF2, 0.49 (43%) in r²SCAN+rVV10, 0.33 (29%) in optB88-vdW and 0.29 (25%) in RPBE. In rev-vdW-DF2, all of them were too strong. RPBE's error is mostly that of NH₃ and two alkanes, which it binds too weakly or not at all. In rev-vdW-DF2, 7 differences between them of over 0.2 eV (0.61 on average) were 25% off, and 100% had the right sign. So rev-vdW-DF2 missed our pass mark (0.2 eV and 25%, with differences under 50% off and 85% right in sign). Trends between faces are barely tested. No measured case had a halogen, a precursor or a large ligand, or was on Mo or a compound.", "A random 75 early fragments were searched again, about three times as hard and from another seed. In rev-vdW-DF2 that found a state over 0.1 eV lower (3% of a mean formation energy) in 6 of them, by at most 0.8 eV. The larger ones among them had had about 50 to 65 starts on PET-MAD, where later ones have 112."], "formation_energy_eV": {"reaction": "3 CH4(g) + NH3(g) → CH3N(CH2)CH2* + 4 H2(g)", "rev-vdW-DF2": 1.61, "r²SCAN+rVV10": 1.81, "optB88-vdW": 1.69, "RPBE": 3.37, "range": "1.76 eV, 83% of their mean size (0.20 eV without RPBE)", "signs": "agree"}, "in_rev-vdW-DF2": {"bonded": "C to 3 Mo; N to 1 Mo; C to 2 Mo", "bonds_to_the_slab_Å": {"C1–Mo(s)": [2.35, 2.4, 2.6], "N4–Mo(s)": [2.15], "C5–Mo(s)": [2.29, 2.42]}, "own_bonds_Å": {"C1–N4": 1.47, "N4–C5": 1.45, "N4–C8": 1.47}, "bader_charge_e": -0.76, "bader_charges_e": {"C1": -0.13, "N4": -1.03, "C5": -0.07, "C8": 0.32}, "work_function_eV": {"clean": 4.84, "with_it": 3.94}, "d_band_centre_of_the_bonded_atoms_when_clean_eV": -0.21, "largest_move_of_a_slab_atom_Å": 0.09, "wavenumbers_cm-1": "95 109 179 214 242 301 343 392 444 472 506 609 764 941 1031 1063 1072 1083 1133 1212 1233 1294 1344 1399 1429 1433 2660 2684 2823 2913 2965 2998 3030", "poses_and_their_eV_above_it_on_the_structures_mesh": [["C to 3 Mo; N to 1 Mo; C to 2 Mo", 0.0], ["C to 3 Mo; N to 1 Mo; C to 2 Mo", 0.09], ["C to 2 Mo; N to 1 Mo; C to 3 Mo", 0.09]], "structure_Å": "C1 0.00 0.00 1.82; H2 -0.04 -1.03 2.26; H3 -0.83 0.57 2.30; N4 1.27 0.66 2.17; C5 2.47 -0.11 1.92; H6 3.32 0.31 2.46; H7 2.36 -1.19 2.22; C8 1.26 1.59 3.31; H9 0.43 2.30 3.19; H10 1.14 1.03 4.26; H11 2.20 2.14 3.32; Mo(s) -1.14 0.96 0.01; Mo(s) -0.18 -1.60 0.04; Mo(s) 1.66 0.99 0.08; Mo(s) 2.63 -1.62 0.03"}, "run_times": ["a search for a fragment's poses with the learned potential PET-MAD (75 atoms): 311 s on 16 vCPUs (AMD EPYC).", "relaxations with a learned potential, and not DFT (75 atoms): 17 s on one shared H100.", "rev-vdW-DF2 relaxation of a slab, 4 runs (64 to 75 atoms): 29 to 167 s each on 16 vCPUs (AMD EPYC).", "rev-vdW-DF2 single point on a slab, with a search for lower electronic states, 3 runs (64 to 75 atoms): 20 to 692 s each on 16 vCPUs (AMD EPYC, Intel Xeon).", "r²SCAN+rVV10 single point on a slab, with a search for lower electronic states, 2 runs (64 to 75 atoms): 164 to 166 s each on 16 vCPUs (AMD EPYC).", "optB88-vdW single point on a slab, with a search for lower electronic states, 2 runs (64 to 75 atoms): 41 to 84 s each on 16 vCPUs (AMD EPYC, Intel Xeon).", "RPBE single point on a slab, with a search for lower electronic states, 2 runs (64 to 75 atoms): 45 to 62 s each on 16 vCPUs (AMD EPYC, Intel Xeon).", "rev-vdW-DF2 force constants of an adsorbate by finite differences in the DFT code, 2 runs (75 atoms): 529 to 618 s each on 16 vCPUs (AMD EPYC)."]}